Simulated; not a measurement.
{"formula": "Cs2RhOCl5", "space_group": "Cmcm", "property": "band gap", "method": {"name": "HSE06, without phonons or spin–orbit coupling", "program": "dft", "known_error": "In our one test on a magnet of a 4d or 5d metal HSE06's gap was about 2 eV wider than the measured one, and in 44 magnetic insulators of 3d metals it missed by 0.7 eV on average."}, "notes": ["Whether the gap is direct is judged in the zone of the magnetic cell, which is twice as large as the crystal's primitive cell and folds its bands.", "Excitations within a partly filled d shell can absorb light far below this gap.", "The remaining notes are on the crystal's structure and ground state.", "r²SCAN+rVV10 can choose the wrong magnetic order, or give one to a crystal that really has none."], "caution": "The crystal's structure or ground state is in some doubt; see the notes after the results.", "structure": {"cell": {"a": 7.13, "b": 16.374, "c": 8.41}, "sites": [["Cs", "4c", 0, 0.0315, 0.25], ["Cs", "4c", 0, 0.7292, 0.25], ["Rh", "4c", 0, 0.3896, 0.25], ["O", "4c", 0, 0.497, 0.25], ["Cl", "4c", 0, 0.2431, 0.25], ["Cl", "16h", 0.2337, 0.3838, 0.0526]], "relaxed_in": "r²SCAN+rVV10", "starting_structure": "a calculated one from the Materials Project"}, "values": {"band_gap_eV": 2.62, "gap_type": "direct", "least_direct_gap_eV": 2.62}, "ground_state": {"method": "r²SCAN+rVV10", "program": "dft", "energy_above_hull_meV_per_atom": 65, "band_gap_eV": 1.51, "magnetic_order": "antiferromagnetic"}, "notes_on_the_results": {"notes": ["The remaining notes are on the crystal's structure and ground state.", "The ground state leaves out spin–orbit coupling, which is strong on Rh, and can change or remove the moments, and with them the order and any gap."]}, "run_times": {"this_property": ["HSE06 single point with band energies (36 atoms, 8 k-points, bands at 6 k-points, spin-polarised): 2.1 min on 32 vCPUs (AMD EPYC)."]}}